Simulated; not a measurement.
{"formula": "CuFeCrS4", "space_group": "P4_122", "property": "electric field gradients and quadrupole couplings", "method": {"name": "r²SCAN", "program": "dft", "known_error": "In our tests on 74 crystals, none a known magnet or with a U, 83 quadrupole couplings lay typically 10% from the measured ones, but small ones can be far off, and in four salts with nearly degenerate d orbitals Fe's Mössbauer splittings were mostly 1.6 to 3 times too large."}, "notes": ["The gradients are for atoms at rest. Vzz is the tensor's principal value of largest size. A coupling is the size of eQVzz/h, for the isotope's tabulated quadrupole moment Q (Stone, IAEA, INDC(NDS)-0833, 2021). A site's number counts its element's sites in the structure's order.", "The remaining notes are on the crystal's structure and ground state.", "r²SCAN can give a metal moments that are too large, or that the real one lacks, and can choose the wrong order."], "caution": "Some of these results are doubtful; see the notes after them.", "values": {"sites": {"Cu": {"Vzz_1e21_V_per_m2": -0.59, "asymmetry": 0.99, "isotope": "63Cu", "quadrupole_coupling_size_MHz": 3.13, "highest_NQR_line_MHz": 1.81}, "Fe": {"Vzz_1e21_V_per_m2": -11.7, "asymmetry": 0.49}, "Cr": {"Vzz_1e21_V_per_m2": 0.48, "asymmetry": 0.06, "isotope": "53Cr", "quadrupole_coupling_size_MHz": 1.75, "highest_NQR_line_MHz": 0.878}, "S1": {"Vzz_1e21_V_per_m2": -4.29, "asymmetry": 0.12, "isotope": "33S", "quadrupole_coupling_size_MHz": 7.21, "highest_NQR_line_MHz": 3.61}, "S2": {"Vzz_1e21_V_per_m2": 4.6, "asymmetry": 0.21, "isotope": "33S", "quadrupole_coupling_size_MHz": 7.71, "highest_NQR_line_MHz": 3.89}}}, "structure": {"cell": {"a": 6.877, "c": 9.713}, "sites": [["Cu", "4c", 0.2441, 0.2441, 0.375], ["Fe", "4a", 0, 0.2523, 0], ["Cr", "4b", 0.5, 0.2504, 0], ["S", "8d", 0.0177, 0.2427, 0.7621], ["S", "8d", 0.2436, 0.4839, 0.9958]], "relaxed_in": "r²SCAN", "starting_structure": "a calculated one from the Open Quantum Materials Database"}, "ground_state": {"method": "r²SCAN", "program": "dft", "energy_above_hull_meV_per_atom": 42, "magnetic_order": "antiferromagnetic"}, "notes_on_the_results": {"notes": ["By Löwdin's projections, Cu's d orbitals hold 9.68 electrons, and dxy + dx²−y² − (dxz + dyz)/2 − dz² is −0.02, with z along the axis of Vzz. These counts move charge from anions to cations, so they compare only between sites with like neighbours, and to about 0.03 electron. A positive imbalance makes Vzz more positive, but uneven p orbitals, which aren't counted, often outweigh it.", "At Fe, Cr, S1 and S2, a coarser mesh of k-points may change the gradient by up to a quarter, or by 0.04 × 10²¹ V/m² where it is small.", "The gradients are those of the magnetic state, whose order, uneven filling of the orbitals or slight distortion can give a site a gradient or an asymmetry that the structure's symmetry forbids. Where it makes a site's atoms differ, the largest is given. Vzz runs from ±0.51 to 0.59 at Cu and from +4.45 to +4.60 at S2. An NQR line leaves out the hyperfine field of that order, which would split it.", "Where the asymmetry is near 1, Vzz's sign and axis say little.", "The remaining notes are on the crystal's structure and ground state.", "In its magnetic order, a distortion shifts atoms by up to 0.03 Å, which is averaged out in the structure that is given.", "The ground state's bands, in r²SCAN, touch or overlap only slightly, and that functional can close a real gap."]}, "run_times": {"this_property": ["r²SCAN single point with electric field gradients, 2 runs (28 atoms, spin-polarised): 4.7 min (108 k-points) and 6.6 min (216 k-points) on 16 vCPUs (AMD EPYC).", "r²SCAN single point (28 atoms, 192 k-points, spin-polarised): 6.3 min on 16 vCPUs (AMD EPYC).", "Together these used 4.7 vCPU-hours."]}}